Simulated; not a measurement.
{"formula": "La2ScPt3Al4", "space_group": "P-4m2", "property": "optical response and colour of a metal", "method": {"name": "r²SCAN", "program": "dft", "known_error": "In our tests on 21 metals, its reflectance near 633 nm missed the measured one by 4 percentage points in the median, but by 19 to 28 in copper, TiN and AuAl₂, and in an earlier test by 38 in VN."}, "notes": ["The spectrum is that of independent particles, without local fields or spin–orbit coupling. The free electrons' damping isn't calculated, but taken as 0.1 eV. The transitions between bands are smeared by 0.1 eV, and their lifetimes, which would smooth peaks and dips, are left out.", "A reflectance is a flat surface's at normal incidence, and the colour is that of its mirror reflection in daylight. They and ε are means over polarisations. The film is free-standing and has that mean ε, and the sunlight is AM1.5G. The sphere is far smaller than the wavelength, and a value for a range is a mean over photon energy.", "r²SCAN misplaces the f levels of La, so the transitions from or to them are unreliable.", "The lowest plasmon is taken as the first energy at which ε₁ rises through zero with an ε₂ under 2, or under 5 if that zero is sharp. The strongest peak of energy loss can lie far higher. Over 8 eV ε₁ often grazes zero, so the plasmon can be many eV wide, and another zero could have counted. Its energy hasn't been tested against measurement."], "values": {"unscreened_plasma_energy_of_free_electrons_eV": 3.82, "least_unscreened_plasma_energy_over_polarisations_eV": 1.87, "polarisation_of_plasmon_and_onset": "across c", "lowest_plasmon_eV": 14.16, "interband_onset_eV": null, "reflectance_percent": {"450 nm": 46, "550 nm": 54, "633 nm": 57, "650 nm": 58}, "permittivity_at_633_nm": {"ε1": -5.2, "ε2": 16}, "interband_ε2": {"0.5 eV": 63, "0.75 eV": 50, "1 eV": 37, "1.25 eV": 22, "1.5 eV": 22, "2 eV": 15, "3 eV": 9.5, "5 eV": 6.4}, "plasmonic_quality_−ε1/ε2_at_633_nm": 0.33, "colour_CIELAB": {"L*": 78, "a*": 0, "b*": 7, "C*": 7}, "sunlight_absorbed_by_an_opaque_piece_percent": 40, "daylight_through_a_10_nm_film_percent": 31, "width_of_hyperbolic_range_eV": 0.0, "absorption_of_a_small_sphere_in_water_um2_per_um3": {"400 to 700 nm": 22, "700 to 1350 nm": 6.0}, "mean_interband_ε2_from_800_to_2500_nm": 37}, "structure": {"cell": {"a": 4.282, "c": 11.23}, "sites": [["La", "2g", 0, 0.5, 0.2632], ["Sc", "1a", 0, 0, 0], ["Pt", "1b", 0.5, 0.5, 0], ["Pt", "2g", 0, 0.5, 0.6231], ["Al", "1c", 0.5, 0.5, 0.5], ["Al", "1d", 0, 0, 0.5], ["Al", "2g", 0, 0.5, 0.8452]], "relaxed_in": "r²SCAN", "starting_structure": "a calculated one from the Alexandria database"}, "ground_state": {"method": "r²SCAN", "program": "dft", "energy_above_hull_meV_per_atom": 110, "magnetic_order": "none"}, "notes_on_the_results": {"notes": ["The free electrons' plasma energy is 3.82 eV (4.5 across c and 1.9 along c). The plasmon is given for light polarised across c, where the crystal conducts best. That polarisation's ε₁ first rises through zero at 3.85 eV, but with an ε₂ of 6.8 that is too damped to count as a plasmon. The lowest zero that is sharp, or has little loss, is the plasmon at 14.16 eV.", "For light polarised across c, the ε₂ of the transitions between bands is already over 1 at 0.3 eV, the lowest energy that is looked at, so no onset is given. A clear window, in which it stays under 1 just above the plasmon, is looked for only where the plasmon lies under 5 eV.", "At 633 nm, depending on the polarisation, it reflects 56% across c and 59% along c, a contrast of 2 points by the unrounded values.", "The absorption of a small sphere of it in water has no strong, clear peak between 0.5 and 5 eV, but rises to 63 μm² per μm³ by 5 eV. The sphere's plasmon needs ε₁ near −3.5 and a small ε₂.", "From 4.67 eV to 5.75 eV, ε₁ is negative for one polarisation and positive for another, and that is the widest of several such stretches. But to count as hyperbolic it has to be larger in size than ε₂ in both, and no such range is 0.05 eV wide. Within that stretch it comes nearest at 5.15 eV, where ε is 1.9 + 6.7i across c and −1.6 + 5.7i along c."]}, "run_times": {"this_property": ["r²SCAN single point with independent-particle optics (10 atoms, 294 k-points, 147-point k-mesh for the optics, 157 bands, k·p interpolation between the k-points): 96 s on 4 vCPUs (AMD EPYC)."]}}